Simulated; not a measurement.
{"formula": "YAl7N8", "space_group": "Cm", "property": "point defect", "of": {"defect": "Al on N's site", "site": ["N", "2a", 0.7011, 0, 0.0124]}, "method": {"name": "HSE06 supercell at one k-point, with the atoms held where r²SCAN left them after a search in PBEsol, and corrected for its size", "program": "VASP 6.6.1, with our DFT code for the band gap and the permittivities, and pydefect 0.10.1 for the correction", "known_error": "This sort of defect wasn't checked systematically, but donors' levels deeper than 0.1 eV were 0.3 eV from measured ones on average, and anion vacancies' 0.5 eV."}, "notes": ["The remaining notes are on the crystal's structure and ground state.", "The gap in r²SCAN is typically 20 to 30% too narrow, by our tests."], "caution": "Some of these results are doubtful; see the notes after them.", "values": {"host_band_gap_eV": 4.53, "stable_charges": null, "transition_levels": [{"charges": "+4/0", "above_valence_band_eV": null, "below_conduction_band_eV": null}, {"charges": "0/-1", "above_valence_band_eV": 3.02, "below_conduction_band_eV": 1.51}, {"charges": "-1/-2", "above_valence_band_eV": 3.51, "below_conduction_band_eV": 1.02}]}, "structure": {"cell": {"a": 10.182, "b": 6.377, "c": 7.505, "beta": 132.21}, "sites": [["Y", "2a", 0, 0, 0], ["Al", "2a", 0.0957, 0, 0.6747], ["Al", "2a", 0.5066, 0, 0.017], ["Al", "2a", 0.5782, 0, 0.6701], ["Al", "4b", 0.2526, 0.2555, 0.5069], ["Al", "4b", 0.3453, 0.2474, 0.1841], ["N", "2a", 0.219, 0, 0.0078], ["N", "2a", 0.285, 0, 0.6752], ["N", "2a", 0.7011, 0, 0.0124], ["N", "2a", 0.7467, 0, 0.6391], ["N", "4b", 0.0348, 0.2706, 0.1953], ["N", "4b", 0.4445, 0.2547, 0.5126]], "relaxed_in": "r²SCAN", "starting_structure": "an ordered model of a disordered alloy, made by putting other elements into a structure from the Materials Project or the Crystallography Open Database and relaxing it with the learned potential PET-OMat"}, "ground_state": {"method": "r²SCAN", "program": "our DFT code", "energy_above_hull_meV_per_atom": 152, "magnetic_order": "none"}, "notes_on_the_results": {"notes": ["Charges from +4 to −2 were calculated, in a supercell of 64 atoms whose images lie 9.8 Å apart. There, at one mean-value k-point, away from Γ, VASP relaxed 25 defect structures with PBEsol, and then, with r²SCAN, the best at each charge that the defect held. A relaxation stops, often at its first step in the second functional, once it is predicted to gain under 4 meV more in the first or 8 meV in the second, and that gain is counted. One that runs out of steps may have up to 50 meV left. The size correction (after Kumagai and Oba) uses a static permittivity of 8.8 to 10.2 by axis. Of three sites it is on the one that is lowest at a charge of −2, by 2.08 and 3.79 eV in PBEsol. Its other charges were started only there, and on another site its levels may differ. Of the six sites that N has, only three were calculated.", "VASP then ran HSE06 on seven of the defect's structures and on the perfect cell, with the atoms held. Those are the states that were stable in r²SCAN or might become so, and the hybrid hasn't tested any other charge. The valence-band top is the perfect cell's highest level, moved by r²SCAN's step from its k-point to the true top, and the gap of 4.5 eV is HSE06's by our DFT code.", "The study in r²SCAN has these doubts. The closed shell at a charge of +2 came out unstable beside a stable open one, from whose structure it wasn't started. So a lower form or spin of it may have been missed, and its energy and levels aren't settled. That charge may be the lowest in mid-gap, so the energy there isn't settled. A separate search, for the crystal's doping limits, found this defect lower, with a formation energy at the valence-band top of −3.16 eV at a charge of +3, −0.77 eV at +2 and 2.02 eV at +1, though perhaps on another site. So a stable charge or a level may be missing or wrong here. The hybrid ran only on its structures, so a level beside a charge of +2 isn't settled here either.", "As the Fermi level rises through the gap, the defect's charge seems to go from +4 to 0, then −1, then −2. (+4/0) isn't settled, and came out 2.63 eV above the valence-band top and 1.89 eV below the conduction-band bottom. It takes more than one electron at once (negative U), and there the charge +3 lies 0.33 eV higher, +2 lies 0.58 eV higher and +1 lies 0.07 eV higher. (0/−1) lies 3.02 eV above the valence-band top and 1.51 eV below the conduction-band bottom. (−1/−2) lies 3.51 eV above the valence-band top and 1.02 eV below the conduction-band bottom.", "Counting from the valence-band top, the study from r²SCAN's energies, in the same gap, has (+4/+1) at 2.67 eV; (+1/0) at 2.67 eV; (0/−1) at 3.14 eV; (−1/−2) at 3.65 eV. Not all of that study's levels are settled.", "At a charge of −2, it has 4 Al at 2.36 to 2.49 Å and 3 Y at 2.95 to 3.34 Å, where N had 4 Al at 1.96 to 2.00 Å and 1 Y at 3.11 Å, and one Al atom has moved 0.7 Å away from the defect's site. At a charge of −1, with one unpaired electron and 42% of the atoms' spin on two Al, it has 4 Al at 2.39 to 2.48 Å and 3 Y at 3.12 to 3.34 Å, where N had 4 Al at 1.96 to 2.00 Å and 1 Y at 3.11 Å, and lies 0.3 Å off the site, and one Al atom has moved 0.8 Å away from the defect's site. At a charge of 0, with two unpaired electrons, it has 4 Al at 2.44 to 2.51 Å and 3 Y at 3.21 to 3.41 Å, where N had 4 Al at 1.96 to 2.00 Å and 1 Y at 3.11 Å, and lies 0.3 Å off the site, and one Al atom has moved 0.8 Å away from the defect's site. At a charge of +4, it has 3 N at 2.03 to 2.11 Å and 1 Al at 2.38 Å, where N had 4 Al at 1.96 to 2.00 Å, and lies 1.5 Å off the site, and one Al atom has moved 1.9 Å away from the defect's site.", "No charge more positive than +4 was calculated, though it may reach one, so a level may be missing. Each charge's spin was chosen in PBEsol, at a k-point that splits degenerate levels, so a higher one may be the true one. Only the nearest neighbours are listed, so longer bonds may be left out.", "HSE06 often makes so wide a gap too narrow, by a few tenths of an eV or, in the widest, by over 2 eV, so levels may lie further from one edge or both than is given, and one just inside the true gap may be missed."]}, "run_times": {"this_property": ["Our DFT code, r²SCAN single point (16 atoms, 45 k-points): 6 s on 4 vCPUs (AMD EPYC).", "Our DFT code, HSE06 single point with band energies (16 atoms, 3×3×3 k-mesh, bands at 1 k-point): 25 s on 16 vCPUs (AMD EPYC).", "Our DFT code, r²SCAN single point with band energies (16 atoms, 108 k-points, bands at 4 k-points): 12 s on 4 vCPUs (AMD EPYC).", "Our DFT code, r²SCAN DFPT Γ-point phonons, permittivity and Born charges with their ground state (16 atoms, 45 k-points, 45-point k-mesh for the density and further k-points of its own for the field's response): 26 s on 16 vCPUs (AMD EPYC).", "pydefect, finite-size charge corrections, 32 runs: 2 to 3 s each on 4 vCPUs (AMD EPYC), summing to 68 s.", "Its runs, timed or not, include those on the perfect crystal, and the semilocal search for the defect's structures."]}}